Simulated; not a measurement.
{"formula": "CaNiOs2O8", "space_group": "Cmmm", "property": "plasma frequency and Fermi velocity", "method": {"name": "r²SCAN+U (U = 2.4 eV on Ni)", "program": "The DFT code and BoltzTraP2 26.3.1", "known_error": "In our tests on 28 metals, its plasma frequencies missed the measured ones by 13% in the median and were mostly too high, most of all in the magnets Fe and FeSn, at 1.7 and 2.6 times the measured."}, "notes": ["BoltzTraP2 interpolated the bands from 341 irreducible k-points. The sums over the Fermi surface are at 300 K, without spin–orbit coupling. The plasma frequency is Drude's, unscreened. All electrons are taken to have one mean free path λ, which isn't calculated. Correlations that make electrons heavier are left out.", "These figures depend on the U, and this method can leave a real Mott insulator metallic.", "These are the figures of the magnetic order that is given, and can change much with that order.", "The remaining notes are on the crystal's structure and ground state.", "r²SCAN+U can choose the wrong magnetic order, or give one to a crystal that really has none."], "caution": "The crystal's structure or ground state is in some doubt; see the notes after the results.", "values": {"plasma_frequency_eV": 2.12, "rms_fermi_velocity_1e5_m_per_s": 2.75, "resistivity_times_mean_free_path_1e-16_ohm_m2": 33.3, "lowest_plasma_frequency_eV": 0.71, "highest_plasma_frequency_eV": 3.0, "resistivity_times_mean_free_path_along_best_axis_1e-16_ohm_m2": 19.8, "resistivity_times_mean_free_path_along_worst_axis_1e-16_ohm_m2": 176}, "structure": {"cell": {"a": 6.537, "b": 6.793, "c": 6.268}, "sites": [["Ca", "2a", 0, 0, 0], ["Ni", "2d", 0, 0, 0.5], ["Os", "4l", 0, 0.5, 0.257], ["O", "4i", 0, 0.3296, 0], ["O", "4j", 0, 0.3097, 0.5], ["O", "8o", 0.2245, 0, 0.2734]], "relaxed_in": "r²SCAN+U (U = 2.4 eV on Ni)", "starting_structure": "a calculated one from the Alexandria database"}, "ground_state": {"method": "r²SCAN+U", "program": "dft", "energy_above_hull_meV_per_atom": 58, "magnetic_order": "antiferromagnetic"}, "notes_on_the_results": {"notes": ["The plasma frequency is 3.00 eV along c, 1.99 along a and 0.71 along b, with a root mean square of 2.12. On their own k-mesh, these sums have 0.26 states per eV and atom at the Fermi level.", "The resistivity times λ is 19.8 × 10⁻¹⁶ Ω m² along c, 29.6 along a and 176 along b, with a harmonic mean of 33.3.", "The remaining notes are on the crystal's structure and ground state.", "The crystal comes out as a metal with its U, which suits insulators: a U favours moments, and an order of charges or orbitals that would open a gap can be missed."]}, "run_times": {"this_property": ["r²SCAN+U single point with band energies, 5 runs (24 atoms, 384 k-points, spin-polarised): from 82 s (bands at 54 k-points) to 2.0 min (bands at 320 k-points) on 16 vCPUs (Intel Xeon), summing to 8.0 min.", "BoltzTraP2, band interpolation and Boltzmann transport, 3 runs (24 atoms, 12 bands): from 3 s (54 irreducible k-points) to 5 s (341 irreducible k-points) on 4 vCPUs (Intel Xeon), summing to 11 s.", "Together these used 2.1 vCPU-hours."]}}